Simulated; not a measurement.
{"material": "amorphous Zr₇₁Au₁₉Cu₁₀", "nominal_atomic_percent": {"Au": 19.0, "Cu": 10.0, "Zr": 71.0}, "how_its_cells_were_made": "The learned potential PET-MAD-S 1.6 cooled 6 melts of about 100 atoms (starting temperature 1900 to 2200 K) at 15 to 17 K/ps, with its pressure corrected to DFT's, to 45% of their starting temperature, and then to 300 K in a few ps. VASP, in r²SCAN at one k-point, without spin, then relaxed each glass's atoms and volume at 0 K. So fast a quench leaves more disorder than a real glass has, and the composition may really crystallise or unmix.", "cell": "Number 4 of 6. One cell's values scatter about the glass's.", "atoms_in_the_cell": {"Au": 20, "Cu": 10, "Zr": 73}, "structure": {"method": "A learned potential's quench, relaxed in r²SCAN by VASP.", "cubic_cell_side_angstrom": 12.915, "positions_angstrom": {"Au": [[0.84, 2.29, 6.61], [5.27, 3.6, 0.8], [10.48, 6.66, 1.61], [3.53, 4.67, 9.5], [0.04, 4.98, 6.55], [7.29, 4.51, 3.66], [3.11, 6.07, 3.86], [0.4, 2.67, 12.17], [11.35, 11.7, 8.5], [9.84, 9.69, 4.95], [8.64, 9.94, 2.23], [5.74, 1.01, 4.3], [6.88, 11.06, 9.52], [1.84, 3.25, 4.06], [11.97, 4.6, 10.18], [2.56, 10.22, 9.42], [2.06, 0.34, 12.87], [9.25, 0.74, 8.5], [3.45, 7.59, 6.27], [5.45, 11.38, 5.51]], "Cu": [[1.52, 0.85, 10.38], [8.4, 5.65, 8.98], [0.37, 10.03, 8.21], [7.21, 9.55, 4.83], [5.94, 11.35, 12.32], [10.65, 9.59, 10.28], [1.02, 12.67, 2.19], [8.36, 7.69, 0.74], [7.56, 2.31, 12.52], [1.02, 5.83, 8.81]], "Zr": [[0.21, 5.59, 3.19], [6.81, 0.74, 10.43], [11.08, 6.65, 5.19], [5.42, 0.89, 0.22], [2.91, 4.69, 6.55], [10.87, 9.87, 0.17], [5.84, 6.15, 8.4], [10.28, 1.13, 3.09], [12.03, 12.85, 0.21], [0.65, 0.42, 4.58], [4.65, 3.55, 3.83], [3.29, 1.15, 2.47], [10.91, 6.24, 8.28], [9.25, 3.83, 10.74], [3.08, 11.53, 3.91], [10.07, 2.13, 0.21], [12.86, 2.51, 2.05], [5.27, 9.1, 10.59], [0.73, 10.25, 1.35], [8.86, 4.98, 5.99], [6.11, 3.86, 10.83], [7.48, 2.0, 2.33], [8.2, 7.65, 6.63], [6.57, 0.58, 7.12], [6.04, 11.69, 2.37], [0.07, 7.51, 0.42], [12.9, 8.01, 10.2], [10.11, 7.07, 11.55], [5.64, 9.13, 7.23], [5.72, 3.54, 6.54], [8.14, 4.91, 0.51], [10.88, 9.05, 7.57], [2.6, 4.53, 1.42], [12.66, 10.47, 5.52], [3.47, 1.24, 5.99], [10.11, 4.21, 2.85], [8.6, 2.17, 5.38], [8.08, 9.85, 12.0], [3.08, 7.47, 9.12], [11.27, 11.51, 2.94], [5.58, 6.17, 2.04], [2.94, 7.74, 1.44], [9.84, 12.1, 10.9], [10.88, 0.12, 6.03], [2.62, 10.31, 6.51], [11.69, 8.56, 3.05], [11.74, 1.34, 10.24], [8.34, 8.47, 9.22], [5.92, 8.78, 0.76], [3.75, 12.27, 10.93], [11.6, 4.68, 0.03], [8.5, 11.0, 7.33], [10.87, 3.07, 7.76], [1.49, 5.61, 11.56], [8.54, 12.49, 0.77], [3.17, 2.78, 11.77], [1.71, 8.63, 4.02], [1.12, 12.77, 7.92], [11.64, 3.21, 4.95], [0.18, 11.21, 10.92], [0.64, 7.69, 6.76], [8.23, 12.1, 4.27], [7.8, 3.08, 8.32], [2.5, 8.86, 11.86], [4.45, 11.89, 8.17], [3.59, 11.03, 0.95], [5.7, 6.37, 5.29], [8.25, 7.37, 3.49], [4.38, 6.19, 12.04], [1.19, 3.13, 9.15], [4.26, 1.9, 8.89], [4.86, 8.97, 3.7], [7.17, 6.79, 11.28]]}}, "density": {"method": "The volume that VASP's r²SCAN gave after the learned potential's quench.", "known_error": "Against 31 measured amorphous metals it was 3% high on average, and its root-mean-square error in a change was 9%.", "g_per_cm3": 8.66}, "resistivity": {"method": "Calculated by the Kubo–Greenwood formula, in r²SCAN without spin, by our plane-wave PAW DFT code, at 500 eV on a shifted 3×3×3 mesh. The formula's delta function is broadened to a half-width of 0.1 eV at 1/e of its height. The conductivity is averaged over the axes. The structure is VASP's relaxed one, with no thermal motion, so the temperature enters only by the Fermi function. Spin–orbit coupling, localisation beyond the cell, and a real sample's impurities, voids and surfaces are left out.", "known_error": "It narrowly missed our bar on 93 measured amorphous metals with under 40% of Mn, Fe and Co. It was about 10% low on average, and the root-mean-square error of the logarithm was 26% (32% among films), against 53% for one constant. By a split made afterwards, the 71 that are based on transition metals give 21% against 28%, with 83% of clearly different pairs in the right order, where our bar is 85%. All ten that measure over 300 µΩ cm came out at 0.4 to 0.7 of that. Only one of the 93 held nitrogen, and none was a boride or phosphide of an early transition metal.", "at_300_k_microohm_cm": 165.0, "at_other_broadenings_microohm_cm": {"0.05 eV": 171.0, "0.2 eV": 159.0, "0.4 eV": 154.0}, "notes_on_the_results": {"cautions": ["Among the checked alloys that were calculated at 100 to 200 µΩ cm, one constant did as well as this method (22%), so a small difference from another such alloy may not be real."]}}, "density_of_states": {"method": "Our sums over the same levels, in r²SCAN without spin, by our plane-wave PAW DFT code, each broadened by exp(−x²/s²) with s = 0.15 eV, and counting both spins.", "known_error": "It wasn't checked against measurements. A measured Sommerfeld coefficient is larger than the bare one, by the electrons' coupling to vibrations and spins.", "at_the_fermi_level_per_ev_and_atom": 0.98}, "run_times": ["r²SCAN ground state and Kubo–Greenwood sums in our DFT code (103 atoms): 571 s on 16 vCPUs (AMD EPYC)."]}